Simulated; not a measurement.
{"property": "migration barrier of a dopant or an impurity", "host": "ZrO2", "host_structure": "monoclinic", "guest": "H", "defect": "interstitial H", "charge": 1, "unpaired_electrons": 0, "choice_of_charge": "A rough first look in r²SCAN tried the charges +1 and −1. This one was taken as the lowest of those over part of the gap. It needn't be the stable one at a given Fermi level.", "definition": "The highest point of the lowest path that was found on which the guest can travel without end in at least one direction, counted from the defect's lowest form (a form is a relaxed local minimum), at a fixed charge and spin. As for diffusion in equilibrium, the path needn't pass through that form, though a guest that starts there has to get out of it first. The guest may take a host atom's site while that atom stays beside it (within 3.3 Å for the lowest form, unless the path has a lower one, and about 4.7 Å on the way, or 0.3 Å more in the larger cell). It leaves out the energy to form the defect, and any trapping at others.", "method": "Plane-wave PAW DFT in our DFT code, on the host's r²SCAN lattice, with the supercell fixed and all atoms free. Forms were relaxed from many starts and joined by climbing-image elastic bands, in r²SCAN at 420 eV, in 96 sites with one mean-value k-point. The search then went on from its low forms and hops in 240 sites with the Γ point. In all it took 93 relaxations and 50 bands in r²SCAN. r²SCAN's barrier is from single points on the deciding structures, at 520 eV with one mean-value k-point. HSE06's adds to each of those the change from r²SCAN to HSE06 in the 96-site cell, where both relaxed the forms and the bands. HSE06 had no search of its own. The barrier has no spin polarisation. Single points at 420 eV, with the searches' k-points, then tested the lowest form and the highest saddle against r²SCAN's triplet and, if that lay under 2.5 eV above, against a start with opposite spins. Warnings about magnetism can come from those. A charged cell has a uniform background, and no correction, which would nearly cancel in a barrier. There is no zero-point, thermal, spin–orbit or added dispersion term.", "known_errors": "Against measured barriers of interstitials, r²SCAN missed 13 in covalent semiconductors, mostly silicon, by 0.11 eV on average (at worst 0.75 too low); 5 of H, Li and He in TiO₂, SnO₂ and In₂O₃ by 0.42 eV on average (at worst 1.15 too low); and 10 loosely measured ones, most in nitrides, by 0.43 eV on average (at worst 1.15 too low). HSE06 did about as well. None was of a halogen or in HfO₂, ZrO₂ or Al₂O₃, and a measured barrier can include trapping or be along a harder direction. The search can miss a lower form or path. A second one, with other random starts and twice the effort, moved 3 of 97 barriers by over 0.1 eV. VASP, on the same structures, came within 0.02 eV of 18 r²SCAN barriers of closed-shell defects in hosts with a gap, on average, and 0.11 at worst.", "migration_barrier_eV": {"r2SCAN": 0.48, "HSE06": 0.47}, "r2SCAN_barrier_is_for_travel": "within the (1 0 0) plane", "directions": {"about": "These are r²SCAN's as relaxed, and those by extent count from form A. Directions and planes are in the conventional cell, and stand for their equivalents, which together may span more dimensions than one path does. All but the lowest had a lighter search, and so are upper bounds.", "r2SCAN_barriers_by_extent_of_travel_eV": {"within the (1 0 0) plane": 0.49, "in all three dimensions": 1.42}}, "path": {"about": "Structures and energies here are r²SCAN's as relaxed, before the final single points, and energies count from form A. A letter stands for all of a form's copies by symmetry, and a hop may be taken either way. Up to five of the lowest forms are listed, with those on the path. Other atoms than those named may lie well off their sites.", "forms": {"A": {"r2SCAN_energy_eV": 0.0, "is": "H between the sites. Nearest to the guest are 1 O at 0.98 Å."}, "B": {"r2SCAN_energy_eV": 0.07, "is": "H between the sites. Nearest to the guest are 1 O at 0.97 Å."}, "C": {"r2SCAN_energy_eV": 0.56, "is": "H between the sites. Nearest to the guest are 1 O at 1.00 Å and 1 O at 1.75 Å."}, "D": {"r2SCAN_energy_eV": 0.73, "is": "H between the sites. Nearest to the guest are 1 O at 1.01 Å and 1 O at 1.73 Å."}}, "hops": [{"hop": 1, "between": ["A", "B"], "largest_moves": "H by 2.3 Å", "r2SCAN_energies_along_it_eV": [0.0, 0.17, 0.3, 0.49, 0.33, 0.14, 0.07], "is_the_highest": true}, {"hop": 2, "between": ["A", "B"], "largest_moves": "H by 1.0 Å", "r2SCAN_energies_along_it_eV": [0.0, 0.09, 0.33, 0.11, 0.07]}], "a_sequence_of_hops_that_repeats": [1, 2], "at_the_highest_saddle": "Nearest to the guest are 1 O at 0.98 Å."}, "r2SCAN_as_relaxed_by_sites_in_the_supercell_eV": {"96": 0.5, "240": 0.49, "96, for the larger cell's form and saddle": 0.5}, "structures": {"about": "The cells are the host's r²SCAN ones. The atoms are those within 4.5 Å of the guest, in Å from it, as r²SCAN relaxed them. The saddle needn't lie beside the lowest form.", "space_group": "P2_1/c (14)", "conventional_cell_ang": [[5.154, 0.0, 0.0], [0.0, 5.226, 0.0], [-0.872, 0.0, 5.259]], "supercell_ang": [[-3.41, 10.451, -10.518], [3.41, 10.451, 10.518], [14.59, 0.0, 5.259]], "lowest_form": ["H 0.00 0.00 0.00", "O 0.37 0.77 -0.47", "O 0.98 -1.63 0.37", "O -1.38 -1.28 -1.33", "Zr 2.34 -0.22 -0.34", "O -1.82 -1.19 1.29", "Zr -0.32 0.24 -2.61", "Zr -0.82 2.54 0.12", "O -0.02 1.81 2.02", "O -1.82 1.41 -1.55", "O 1.45 -0.80 -2.25", "O -2.33 1.33 1.07", "Zr -0.74 -2.80 0.08", "Zr -1.19 0.28 2.74", "Zr -2.99 -0.16 -0.34", "O 0.55 -0.81 3.00", "O 2.85 1.29 1.07", "O 1.00 3.46 0.31", "Zr 1.74 -2.33 2.29", "O 0.85 1.80 -3.18", "O 3.35 -1.23 1.29", "O 3.26 1.38 -1.55", "O 0.02 -3.43 1.99", "Zr 1.73 2.87 2.28", "O 3.80 -1.32 -1.34", "O -0.97 -1.22 -3.97", "O 0.45 -4.29 -0.63", "O -1.42 3.96 -1.33", "O -3.71 -0.80 -2.27"], "highest_saddle": ["H 0.00 0.00 0.00", "O -0.44 0.35 -0.80", "O -0.95 -0.51 1.65", "O 1.84 0.01 0.71", "Zr 1.37 1.58 -0.71", "O 0.00 -2.23 0.02", "Zr -1.82 -1.27 -0.23", "Zr 0.78 -1.61 1.97", "O 0.08 3.00 0.02", "O 2.32 -0.07 -1.91", "O -2.75 -0.12 -1.88", "Zr -2.13 1.02 2.37", "Zr -1.27 1.06 -2.92", "O 0.47 2.12 -2.57", "O -3.29 -0.04 0.73", "O -0.39 2.11 2.64", "O -0.08 -0.48 -3.56", "O 2.41 2.54 0.94", "Zr 3.45 -1.14 -0.27", "O 1.45 -0.11 3.35", "O 2.34 -2.70 0.96", "O -2.33 2.57 -1.67", "O -2.78 2.50 0.95", "O -2.40 -2.67 -1.67", "Zr 3.02 1.03 2.38", "Zr 1.20 -3.75 -0.69", "Zr 1.65 -1.58 -3.31", "O -2.81 -2.73 0.96", "O 0.46 -3.10 -2.61", "O -0.41 -3.12 2.66", "O 2.78 -2.62 -1.67", "Zr 0.79 3.64 1.94", "O 2.85 2.64 -1.70", "Zr -3.93 1.47 -0.68", "Zr -1.68 4.08 -0.26"]}, "warnings_in_any_run_including_those_set_aside": {"cutoff_below_recommended": "The cutoff of 420 eV is below the recommended 500 eV.", "neb_end_point": "The last end point is at least 0.665 eV higher than another geometry on the same side of the energy maximum, so the barrier from this end point is underestimated.", "lost_moment": "An atom or the cell lost its initial magnetic moment."}, "run_times": ["a first look at one charge, with several r²SCAN relaxations side by side, in our DFT code (97 atoms): 183 s on 16 vCPUs (AMD EPYC).", "a stretch of the search, which is many r²SCAN relaxations and elastic bands, in our DFT code, 2 runs (97 to 241 atoms): 2,254 to 4,251 s each on 16 vCPUs (AMD EPYC).", "r²SCAN single point, in our DFT code, 2 runs (97 atoms): 22 to 23 s each on 16 vCPUs (AMD EPYC).", "r²SCAN single point, at the higher cutoff and on the finer mesh, in our DFT code, 4 runs (241 atoms): 54 to 85 s each on 16 vCPUs (AMD EPYC).", "relaxations in r²SCAN and then in HSE06, in our DFT code, 2 runs (97 atoms): 103 to 113 s each on 16 vCPUs (AMD EPYC).", "elastic bands in r²SCAN and then in HSE06, with their ends' relaxations, in our DFT code, 2 runs (97 atoms): 408 to 456 s each on 16 vCPUs (AMD EPYC).", "HSE06 single point, in our DFT code (97 atoms): 60 s on 16 vCPUs (AMD EPYC).", "r²SCAN single points that test a closed shell against spin-polarised states, in our DFT code, 3 runs (97 to 241 atoms): 75 to 180 s each on 16 vCPUs (AMD EPYC)."]}